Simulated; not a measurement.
{"formula": "Cu3Pd3S8", "space_group": "R-3m", "property": "relaxed structure and formation energy", "method": {"name": "r²SCAN", "program": "dft", "known_error": "On compounds other than oxides and halides in our tests, it missed measured formation enthalpies by 0.06 eV per atom and volumes by 1.6% on average. Its competing phases and elements may have used any of our builds. Put on one zero, their energies agreed within 0.13 meV per atom in nine of ten, but about one magnetic run in fifty ended in another state."}, "notes": ["A learned potential took the relaxation's first steps, and DFT finished it. No distortion of lower symmetry was looked for, except any that an order of spins or orbitals brings, so the crystal may be unstable against one.", "The hull is built from a list of measured and predicted phases of these elements, in the same method. Most of those were relaxed by a learned potential and then loosely by DFT, which in a few left the potential's cell as it was.", "In our tests the cohesive energies of 22 transition metals missed by 0.4 eV per atom on average, and a compound carries its elements' errors in proportion.", "The states at the Fermi level are averaged over about 0.1 eV.", "A label such as Cu1 counts that element's sites, in the structure's order.", "Our list of phases has no other structure of this formula, so none was compared.", "r²SCAN can give a metal moments that are too large, or that the real one lacks, and can choose the wrong order."], "values": {"formation_energy_eV_per_atom": -0.286, "energy_above_hull_meV_per_atom": 54, "cohesive_energy_eV_per_atom": 3.69, "band_gap_eV": 0.0, "states_at_fermi_level_per_eV_per_atom": 0.42, "unenhanced_sommerfeld_coefficient_mJ_per_K2_per_mol_of_atoms": 0.98, "density_g_per_cm3": 5.26, "volume_Å3_per_atom": 17.29, "magnetic_order": "antiferromagnetic", "kind_of_order_is_decided_in_this_method": true, "net_moment_μB_per_formula_unit": 0.0, "dimensions_of_bonding": 3, "is_polar": false, "nearest_neighbours_Å": {"Cu–S": 2.26, "Pd–S": 2.4}, "neighbours": {"Cu1": "6 S at 2.39 Å [CuS₆ octahedron]", "Cu2": "4 S (3 at 2.26 and 1 at 2.33 Å) [CuS₄ tetrahedron]", "Pd": "6 S (4 at 2.40 and 2 at 2.41 Å) [PdS₆ octahedron, angles 86 to 94°]", "S1": "1 Cu at 2.33 Å and 3 Pd at 2.41 Å", "S2": "2 Cu at 2.26 and 2.39 Å and 2 Pd at 2.40 Å"}, "shortest_distances_of_other_pairs_Å": {"Cu–Pd": 3.48, "Pd–Pd": 3.52}, "lowest_mixture_of_other_formulas": [{"formula": "PdS2", "space_group": "Pbca", "share_of_atoms": 0.429, "formation_energy_eV_per_atom": -0.344, "structure_is_from": "the Materials Project"}, {"formula": "CuS", "space_group": "R-3m", "share_of_atoms": 0.429, "formation_energy_eV_per_atom": -0.293, "structure_is_from": "our own calculations"}, {"formula": "PdS", "space_group": "P4_2/m", "share_of_atoms": 0.143, "formation_energy_eV_per_atom": -0.467, "structure_is_from": "the Materials Project"}], "energy_above_that_mixture_meV_per_atom": 54}, "structure": {"cell": {"a": 7.041, "c": 16.916}, "sites": [["Cu", "3a", 0, 0, 0], ["Cu", "6c", 0, 0, 0.381], ["Pd", "9d", 0.5, 0, 0.5], ["S", "6c", 0, 0, 0.2436], ["S", "18h", 0.1558, 0.8442, 0.0856]], "relaxed_in": "r²SCAN", "before_relaxation": {"source": "a calculated one from the Alexandria database", "space_group": "R-3m", "cell": {"a": 7.1, "c": 17.048}, "sites": [["Cu", "3a", 0, 0, 0], ["Cu", "6c", 0, 0, 0.3814], ["Pd", "9d", 0.5, 0, 0.5], ["S", "6c", 0, 0, 0.2431], ["S", "18h", 0.155, 0.845, 0.0855]]}}, "notes_on_the_results": {"notes": ["Through its 6 S, Cu1 shares edges with 6 Pd, and corners with 6 Cu (Cu–S–Cu 126°). Through its 4 S, Cu2 shares corners with 3 Cu (Cu–S–Cu 126°) and 9 Pd. Through its 6 S, Pd shares edges with 2 Cu and 4 Pd, and corners with 6 Cu.", "The formation energy is relative to fcc Cu, fcc Pd (ferromagnetic in r²SCAN, unlike the real metal; the moments lower that metal by about 10 meV per Pd atom) and orthorhombic S₈.", "The CuS in the mixture lies 8 meV per atom below a measured form, which is in space group P6_3/mmc (COD 9009723).", "In its magnetic order, a distortion strains the crystal by up to 0.4% and shifts atoms by up to 0.02 Å, which is averaged out in the structure that is given. Before that averaging, Cu1 has 6 S (2 at 2.36 and 4 at 2.40 Å)."]}, "run_times": {"relaxation_and_ground_state": ["The learned potential PET-MAD, first guess at the structure, which DFT may not use (14 atoms): 19 s on 4 vCPUs (Intel Xeon).", "r²SCAN single point, 8 runs (14 atoms): from 14 s (50 k-points, spin-polarised) to 29 s (7×7×7 k-mesh) on 4 vCPUs (AMD EPYC), summing to 2.6 min.", "r²SCAN single point, 10 runs (spin-polarised): from 8 s (14 atoms, 6×6×6 k-mesh, light settings) to 66 s (28 atoms, 256 k-points) on 16 vCPUs, summing to 3.8 min.", "r²SCAN relaxation, 2 runs (5 steps): 9 s (14 atoms, 196 k-points) and 61 s (28 atoms, 96 k-points, spin-polarised) on 16 vCPUs (AMD EPYC).", "r²SCAN single point with band energies (28 atoms, 256 k-points, bands at 162 k-points, spin-polarised): 2.2 min on 16 vCPUs (AMD EPYC).", "Together these used 2.1 vCPU-hours."]}}